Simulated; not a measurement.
{"formula": "Nb6VRh", "space_group": "Pm-3", "property": "magnetic ground state among collinear orders", "method": {"name": "r²SCAN", "program": "dft", "known_error": "On metals of V to Ni other than oxides and halides in our tests, it told rightly whether a magnet has a net moment or is an antiferromagnet in 82 of 96, made strong magnets' net moments 14% too large on average, and gave moments to 13 of 22 that have no magnetic order. Its competing phases and elements may have used any of our builds. Put on one zero, their energies agreed within 0.13 meV per atom in nine of ten, but about one magnetic run in fifty ended in another state."}, "notes": ["The moments are spins alone, and a site's is that within a sphere whose radius is about 0.4 of its atom's shortest bond.", "Moments that are too large can reverse the polarisation's sign, as they do in iron.", "In our tests r²SCAN made most magnetic metals' net moments too large, a few by over half. A weak moment can be several times too large, and even a large one may not be real."], "caution": "Some of these results are doubtful; see the notes after them.", "values": {"magnetic_order": "ferromagnetic", "kind_of_order_is_decided_in_this_method": true, "net_moment_μB_per_formula_unit": 1.8, "magnetisation_T": 0.15, "site_moments_μB": {"V": 1.46}, "spin_polarisation_at_fermi_level_percent": -12, "list_of_orders": [{"order": "parallel spins", "energy_meV_per_magnetic_atom": 0}, {"order": "spins opposed in 1/6 of the V–V pairs at 5.16 Å", "energy_meV_per_magnetic_atom": 17.0}, {"order": "spins opposed in 1/3 of the V–V pairs at 5.16 Å", "energy_meV_per_magnetic_atom": 20}, {"order": "spins opposed in 2/3 of the V–V pairs at 5.16 Å (1.1 μB on V)", "energy_meV_per_magnetic_atom": 49}, {"order": "spins opposed in all of the V–V pairs at 5.16 Å (0.8 μB on V)", "energy_meV_per_magnetic_atom": 75}]}, "structure": {"cell": {"a": 5.161}, "sites": [["Nb", "6f", 0.2499, 0, 0.5], ["V", "1a", 0, 0, 0], ["Rh", "1b", 0.5, 0.5, 0.5]], "relaxed_in": "r²SCAN", "starting_structure": "a calculated one from the Alexandria database"}, "ground_state": {"method": "r²SCAN", "program": "dft", "energy_above_hull_meV_per_atom": 35}, "notes_on_the_results": {"notes": ["By their coarse meshes of k-points, the list's energies can be several meV off.", "The polarisation is averaged over about 0.1 eV, and is negative since it favours the minority spin.", "This is the lowest state found from six collinear starts. The list's distances and energies, per V, are from rougher runs with fewer k-points, on the structure relaxed from parallel spins. With the two compared states relaxed and with the full k-points, the best other state of short period (spins opposed in 1/3 of the pairs at 5.16 Å) lies 20 meV per V higher. An order that turns over less often, as with two layers up and two down, or unevenly, as with one spin in four, lies closer to parallel spins, at +11.9 meV per V with the full k-points, but isn't counted as the best other state. The list leaves out the state without moments, which lies at +87."]}}